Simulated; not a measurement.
{"material": "amorphous Al₇₁Hf₁₈Si₁₁ oxide", "family": "amorphous high-κ oxides", "design": {"base": "Al", "second": "Hf", "second_percent": 18, "third": "Si", "third_percent": 11, "fourth": null, "fourth_percent": 0, "nitrogen": 0}, "nominal_atomic_percent": {"Al": 26.84, "Hf": 6.81, "O": 62.19, "Si": 4.16}, "method": "One cell of this glass, which learned potentials quenched from the melt and DFT then relaxed. One cell's values scatter about the glass's. Springs kept the hot anions from pairing. So fast a quench leaves more disorder than a real glass has, and the composition may really crystallise or unmix. VASP then calculated the cells in r²SCAN+rVV10 at one k-point, without spin. A cell counts as relaxed if no force is over 0.15 eV/Å. A learned potential proposes how the ions follow a strain or a field, and directions in which it slides are pinned. That can leave one cell's modulus a fifth too high. The moduli are Voigt's averages, an upper bound. Neighbours are counted within 1.32 times the cation's usual distance to its three nearest anions, and their means are over the cations. The mean bond length averages each kind of bond's median. The formation energy is from the elements' crystals and molecules, whose runs had their own cutoff and k-meshes, with no correction. The electrons' responses are plain r²SCAN's. The spectrum is of independent electrons on a finer mesh, with the empty bands raised by HSE06's shift. Tauc's line is fitted where α is 30,000 to 200,000 per cm, and no gap is given where it ends well below the cells' lowest transitions. The index is at 633 nm, from ε∞ in a finite field, with that spectrum's dispersion.", "check_against_measurements": {"summary": "Against measurements on dense films and bulk glasses of oxides and oxynitrides, this method's mean error, and its root-mean-square error in a change, were: density 1% low and 5% (45 cases); Young's modulus 18% low and 21% (29 cases); index 1% high and 3% (34 cases); dielectric constant κ 3% low and 37% (76 cases); Tauc gap 13% low and 23% (31 cases, and 1 with no value). Over amorphous materials of all sorts, they were 1% high and 2% for 50 bond lengths, and 1% high and 13% for 53 coordination numbers. No formation energy or thermal conductivity was compared.", "properties": {"density": {"bar": "met", "least_change_taken_as_resolved": "12%"}, "Young's modulus": {"bar": "missed, with an error in a change of 21% (23% among films), against a bar of 11% and 64% for predicting no change", "least_change_taken_as_resolved": "26%"}, "refractive index": {"bar": "missed, with an error in a change of 4.1% among films, against a bar of 3.5% and 19% for predicting no change", "least_change_taken_as_resolved": "7%"}, "dielectric constant κ": {"bar": "missed, with an error in a change of 37% (45% among films), against a bar of 15% and 90% for predicting no change", "least_change_taken_as_resolved": "57%"}, "Tauc gap": {"bar": "missed, with an error in a change of 23%, against a bar of 9% and 39% for predicting no change", "least_change_taken_as_resolved": "26%"}, "mean bond length": {"bar": "missed, with an error in a change of 2.7% among films, against a bar of 2% and 22% for predicting no change", "least_change_taken_as_resolved": "4%"}, "mean coordination number": {"bar": "missed, with an error in a change of 13% (15% among films), against a bar of 10% and 69% for predicting no change", "least_change_taken_as_resolved": "17%"}}}, "atoms_in_the_cell": {"Al": 28, "Hf": 6, "O": 64, "Si": 5}, "density_g_per_cm3": 4.204, "youngs_modulus_gpa": 127.287, "mean_coordination": 4.692, "mean_bond_length_angstrom": 1.841, "formation_energy_ev_per_atom": -3.279, "static_dielectric_constant": 9.296, "refractive_index": 1.72, "tauc_gap_ev": 6.243, "bulk_modulus_gpa": 83.45, "shear_modulus_gpa": 51.087, "electronic_dielectric_constant": 2.909, "hse06_gap_between_levels_at_gamma_ev": 5.754, "failures": [], "structure_from_the_learned_potential": {"cubic_cell_side_angstrom": 10.588, "positions_angstrom": {"Al": [[2.315, 1.147, 5.844], [10.484, 2.513, 0.836], [9.534, 8.195, 10.138], [7.59, 3.424, 1.398], [9.528, 5.297, 1.337], [5.501, 5.923, 7.589], [1.297, 1.857, 3.425], [3.152, 5.744, 10.078], [7.808, 8.938, 5.793], [5.44, 2.325, 3.548], [8.969, 2.488, 6.762], [4.67, 2.989, 0.489], [0.466, 10.212, 1.295], [10.368, 7.598, 2.41], [5.718, 9.397, 0.984], [2.426, 5.932, 7.58], [0.811, 3.879, 5.875], [8.506, 3.671, 4.056], [3.45, 0.724, 1.466], [4.556, 8.467, 8.402], [7.817, 7.058, 8.332], [3.96, 10.224, 3.817], [0.6, 1.48, 8.318], [7.373, 6.88, 0.754], [6.053, 5.047, 4.507], [3.973, 3.571, 6.175], [2.244, 8.595, 10.526], [4.64, 0.467, 9.22]], "Hf": [[10.322, 4.717, 8.764], [10.235, 6.824, 5.724], [2.085, 9.063, 6.856], [4.266, 6.783, 2.364], [6.734, 3.358, 8.502], [5.716, 0.792, 6.514]], "O": [[9.533, 6.537, 9.093], [7.734, 5.161, 0.832], [7.934, 0.564, 9.419], [3.861, 1.478, 10.428], [6.886, 0.054, 1.173], [1.304, 3.454, 2.488], [7.198, 2.24, 6.586], [0.726, 5.141, 4.535], [8.662, 2.028, 0.853], [1.675, 0.438, 7.389], [4.956, 9.462, 9.985], [0.56, 8.312, 0.431], [9.638, 7.189, 3.933], [2.749, 0.829, 3.109], [4.971, 3.628, 4.695], [2.694, 8.668, 8.827], [0.335, 1.247, 2.016], [2.195, 10.161, 0.76], [8.81, 9.813, 4.66], [7.508, 10.114, 7.112], [2.856, 5.628, 3.066], [0.439, 8.855, 5.576], [6.12, 8.874, 5.35], [3.84, 7.988, 6.595], [0.642, 3.03, 7.527], [4.538, 10.149, 7.673], [9.38, 9.987, 0.65], [0.517, 5.968, 2.045], [5.372, 6.255, 5.688], [4.567, 2.215, 2.049], [0.269, 9.264, 2.893], [1.873, 2.652, 5.004], [2.602, 4.628, 6.463], [7.015, 5.434, 8.407], [7.696, 7.917, 9.933], [9.656, 2.989, 5.233], [5.685, 5.654, 2.938], [0.573, 0.655, 4.643], [9.073, 7.169, 1.275], [5.967, 7.706, 1.382], [5.304, 0.772, 4.434], [6.368, 3.132, 10.575], [7.69, 4.893, 4.934], [5.655, 1.633, 8.445], [10.309, 5.129, 6.778], [9.662, 9.238, 8.641], [3.884, 1.846, 6.446], [3.173, 7.186, 0.552], [0.476, 1.618, 10.009], [1.692, 5.391, 9.126], [9.637, 0.968, 7.471], [8.496, 7.526, 6.639], [4.168, 8.118, 3.958], [1.384, 7.14, 6.909], [2.984, 10.129, 5.327], [6.055, 7.63, 7.911], [3.96, 6.304, 8.529], [7.046, 2.911, 3.075], [5.145, 4.162, 7.401], [8.739, 3.397, 8.315], [3.962, 4.539, 0.343], [10.263, 4.171, 0.156], [9.175, 3.98, 2.467], [4.462, 9.925, 2.096]], "Si": [[1.391, 4.974, 3.057], [4.916, 7.815, 5.399], [8.211, 0.507, 0.429], [8.694, 10.428, 8.196], [10.399, 9.847, 4.425]]}}, "structure_relaxed_by_dft": {"cubic_cell_side_angstrom": 10.571, "positions_angstrom": {"Al": [[2.297, 1.127, 5.813], [10.464, 2.508, 0.836], [9.524, 8.178, 10.116], [7.577, 3.422, 1.395], [9.517, 5.293, 1.332], [5.492, 5.907, 7.579], [1.294, 1.867, 3.422], [3.144, 5.739, 10.072], [7.798, 8.931, 5.776], [5.434, 2.323, 3.546], [8.941, 2.487, 6.744], [4.661, 2.989, 0.491], [0.46, 10.209, 1.295], [10.357, 7.604, 2.376], [5.702, 9.377, 0.983], [2.425, 5.932, 7.569], [0.822, 3.883, 5.877], [8.498, 3.657, 4.052], [3.437, 0.73, 1.469], [4.542, 8.441, 8.397], [7.805, 7.049, 8.308], [3.959, 10.204, 3.81], [0.605, 1.478, 8.307], [7.363, 6.864, 0.732], [6.054, 5.034, 4.51], [3.953, 3.552, 6.162], [2.241, 8.585, 10.524], [4.609, 0.463, 9.197]], "Hf": [[10.308, 4.705, 8.747], [10.22, 6.805, 5.693], [2.08, 9.041, 6.849], [4.278, 6.752, 2.354], [6.718, 3.339, 8.479], [5.698, 0.763, 6.497]], "O": [[9.521, 6.534, 9.07], [7.725, 5.147, 0.815], [7.919, 0.578, 9.399], [3.846, 1.482, 10.412], [6.867, 0.052, 1.174], [1.309, 3.454, 2.482], [7.176, 2.227, 6.569], [0.72, 5.146, 4.531], [8.647, 2.032, 0.854], [1.668, 0.433, 7.372], [4.93, 9.445, 9.972], [0.557, 8.301, 0.453], [9.619, 7.2, 3.901], [2.743, 0.835, 3.113], [4.965, 3.621, 4.692], [2.672, 8.636, 8.822], [0.319, 1.253, 2.031], [2.184, 10.156, 0.762], [8.795, 9.827, 4.654], [7.498, 10.095, 7.104], [2.861, 5.621, 3.078], [0.443, 8.83, 5.554], [6.096, 8.885, 5.361], [3.821, 7.949, 6.59], [0.663, 3.038, 7.537], [4.508, 10.115, 7.657], [9.365, 9.978, 0.647], [0.522, 5.966, 2.038], [5.381, 6.245, 5.684], [4.554, 2.223, 2.051], [0.275, 9.265, 2.886], [1.873, 2.661, 4.999], [2.593, 4.625, 6.455], [7.008, 5.418, 8.392], [7.688, 7.92, 9.905], [9.652, 2.978, 5.225], [5.695, 5.622, 2.93], [0.598, 0.656, 4.652], [9.06, 7.152, 1.252], [5.957, 7.684, 1.367], [5.302, 0.77, 4.417], [6.358, 3.114, 10.561], [7.692, 4.879, 4.943], [5.628, 1.62, 8.42], [10.289, 5.119, 6.767], [9.667, 9.235, 8.632], [3.869, 1.827, 6.425], [3.169, 7.182, 0.562], [0.468, 1.597, 10.002], [1.692, 5.385, 9.115], [9.623, 0.98, 7.455], [8.48, 7.517, 6.619], [4.174, 8.082, 3.943], [1.37, 7.124, 6.901], [2.99, 10.091, 5.313], [6.043, 7.617, 7.9], [3.958, 6.296, 8.527], [7.045, 2.897, 3.079], [5.124, 4.147, 7.391], [8.726, 3.39, 8.295], [3.973, 4.554, 0.367], [10.253, 4.162, 0.155], [9.161, 3.983, 2.467], [4.45, 9.911, 2.092]], "Si": [[1.392, 4.976, 3.054], [4.905, 7.8, 5.395], [8.191, 0.513, 0.429], [8.686, 10.419, 8.182], [10.388, 9.838, 4.416]]}}, "run_times": ["melt and quench on the learned potential PET-MAD-S 1.6 (with VASP's single points, to correct its pressure), 6 runs (98 to 103 atoms): 7,301 to 9,605 s each on 4 vCPUs (AMD EPYC).", "r²SCAN+rVV10 relaxation in VASP, 6 runs (98 to 103 atoms): 209 to 285 s each on 16 vCPUs (AMD EPYC, Intel Xeon).", "r²SCAN response to a field in VASP, 4 runs (98 to 103 atoms): 718 to 3,497 s each on 16 vCPUs (AMD EPYC).", "r²SCAN+rVV10 force constants in VASP, 4 runs (98 to 103 atoms): 379 to 793 s each on 16 vCPUs (AMD EPYC).", "r²SCAN+rVV10 elastic constants in VASP, 6 runs (98 to 103 atoms): 538 to 1,050 s each on 16 vCPUs (AMD EPYC, Intel Xeon).", "HSE06 levels in VASP, 4 runs (98 to 103 atoms): 91 to 207 s each on 16 vCPUs (AMD EPYC, Intel Xeon).", "r²SCAN optical spectrum in VASP, 4 runs (98 to 103 atoms): 353 to 605 s each on 16 vCPUs (AMD EPYC, Intel Xeon)."]}